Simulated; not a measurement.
{"formula": "MgHgTe2", "space_group": "R3m", "property": "spin–orbit splittings at the band edges", "method": {"name": "r²SCAN with spin–orbit coupling", "program": "dft", "known_error": "In our tests on 11 semiconductors with no atom heavier than tellurium, r²SCAN's split-off energies were typically 5% under the measured ones (in Carrier and Wei, arXiv:cond-mat/0403409), while its gaps are usually too narrow, and its spin splittings have had only one test against measurement (Sakano et al., arXiv:1205.3005)."}, "notes": ["The bands, and so the gap, were made self-consistent with spin–orbit coupling, with no atom moved.", "Coordinates of k are in the reciprocal axes of the conventional cell.", "The remaining notes are on the crystal's structure and ground state.", "The ground state's two gaps alone don't show whether spin–orbit coupling has inverted the bands.", "Without spin–orbit coupling, a narrow gap in r²SCAN+rVV10 of a compound of Sb, Te, Hg or Tl can be too wide as well as too narrow.", "With spin–orbit coupling a gap in r²SCAN+rVV10 is usually too narrow, unless the bands are inverted, so it needn't be nearer the real one than the gap without."], "caution": "Some of these results are doubtful; see the notes after them.", "structure": {"cell": {"a": 4.599, "c": 22.306}, "sites": [["Mg", "3a", 0, 0, 0], ["Hg", "3a", 0, 0, 0.4982], ["Te", "3a", 0, 0, 0.371], ["Te", "3a", 0, 0, 0.8746]], "relaxed_in": "r²SCAN+rVV10", "starting_structure": "a calculated one from the Alexandria database"}, "values": {"r²SCAN_gap_without_the_coupling_eV": 0.65, "r²SCAN_gap_with_the_coupling_eV": 0.41, "valence_top_at": "near k = (0, 0, 0.04)", "conduction_bottom_at": "Γ", "valence_split_off_energy_eV": 0.73, "valence_spin_splitting_meV": 1, "valence_spin_splitting_coefficient_α_eV_Å": "under 0.05", "conduction_spin_splitting_meV": 13, "conduction_spin_splitting_coefficient_α_eV_Å": 1.0}, "ground_state": {"method": "r²SCAN+rVV10", "program": "dft", "energy_above_hull_meV_per_atom": 11, "magnetic_order": "none"}, "notes_on_the_results": {"notes": ["In so narrow a gap the coupling may have inverted the bands, which this calculation doesn't check.", "r²SCAN's gap with the coupling, 0.41 eV, is well under HSE06's with spin–orbit coupling, 0.73, which can make the spin splittings many times too large.", "Without the coupling, the valence edge at Γ has three levels within 174 meV. With it, the second pair of levels there lies 130 meV lower than the first, and the third 805 meV lower. That fits one threefold level which the crystal field has split, with a split-off energy of 726 meV, though the levels' orbitals weren't examined.", "Without the coupling, the conduction edge isn't a threefold level that lies clear of the other bands, so it gets no split-off energy.", "Spins at the valence edge: the band's two branches lie 1.0 meV apart. The edge lies 0.011 Å⁻¹ from Γ, where time reversal makes them meet, and under 1 meV higher than the band there. Near Γ they have no splitting that is linear in k, or one with a coefficient under 0.05 eV Å.", "Spins at the conduction edge: the band's two branches lie 13 meV apart. The edge lies 0.006 Å⁻¹ from Γ, where time reversal makes them meet, and 3.2 meV lower than the band there. Near Γ they part by 2αk, with a linear coefficient α of 1.02 eV Å across [0 0 1] and next to nothing along it. The spins circle round the point at right angles to k, in Rashba's pattern. Their component along any one axis makes up at most 50% of their squared length, with each direction of k weighted by its splitting squared."]}, "run_times": {"this_property": ["r²SCAN single point, 2 runs (4 atoms): 3 s (64 k-points) and 5 s (256 k-points) on 4 vCPUs (AMD EPYC).", "r²SCAN single point with band energies, 2 runs (4 atoms, 196 k-points): 4 s (bands at 3 k-points) and 10 s (bands at 98 k-points) on 4 vCPUs (AMD EPYC).", "r²SCAN+SOC single point with band energies (4 atoms, 108 k-points, with a search for the band edges): 25 s on 16 vCPUs (AMD EPYC).", "Together these used 8.1 vCPU-minutes."]}}